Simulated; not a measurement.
{"formula": "ZrSnO4", "space_group": "I-4m2", "property": "quasiparticle band gap", "method": {"name": "G₀W₀ from r²SCAN, without phonons or spin–orbit coupling, but for the values that name the coupling", "program": "dft", "known_error": "In our tests on 47 oxides of early transition metals, G₀W₀ from r²SCAN was nearly always too wide: by 0.3 eV on average against ten band gaps, and by 1.2 against 37 edges of absorption. With Ti, V or Cr that is probably partly because our basis is incomplete."}, "notes": ["For the gap with spin–orbit coupling, each band edge is moved as the coupling moves it in r²SCAN.", "Excitons absorb light below this gap: by some tens of meV in a covalent semiconductor, by up to several tenths of an eV in an oxide, and by 1 to 4 eV where molecular ions or separate groups, such as NO₂⁻ or VO₄³⁻, hold them.", "The DFT code gives the quasiparticle levels, and our own scripts extrapolate them in plane waves and k-points and interpolate them onto a denser mesh of k-points.", "Coordinates of k are in the reciprocal axes of the conventional cell."], "caution": "The crystal's structure or ground state is in some doubt; see the notes after the results.", "structure": {"cell": {"a": 3.969, "c": 10.718}, "sites": [["Zr", "2a", 0, 0, 0], ["Sn", "2c", 0, 0.5, 0.25], ["O", "4e", 0, 0, 0.2027], ["O", "4f", 0, 0.5, 0.0541]], "relaxed_in": "r²SCAN", "starting_structure": "a calculated one from the Alexandria database"}, "values": {"band_gap_eV": 5.41, "gap_type": "indirect", "valence_top_at": "zone-boundary point k = (0.5, 0.5, 0.5)", "conduction_bottom_at": "Γ", "least_direct_gap_eV": 5.72, "least_direct_gap_at": "Γ", "numerical_error_eV": 0.06, "quasiparticle_weight_at_valence_top": 0.76, "quasiparticle_weight_at_conduction_bottom": 0.83, "gap_between_the_same_states_in_r²SCAN_eV": 3.92, "gap_between_the_same_states_with_bare_exchange_eV": 13.0, "band_gap_with_spin_orbit_eV": 5.41, "least_direct_gap_with_spin_orbit_eV": 5.72}, "ground_state": {"method": "r²SCAN", "program": "dft", "energy_above_hull_meV_per_atom": 86, "band_gap_eV": 3.92, "band_gap_with_spin_orbit_eV": 3.92, "magnetic_order": "none"}, "notes_on_the_results": {"notes": ["On 128 k-points, with the screening and the empty bands cut off at 100 eV, G₀W₀'s gap is an unconverged 5.14 eV. Extrapolating the mesh, from 32 and 128 points, changes that by −0.01 eV. Extrapolating the basis, by runs with harder PAW files and cutoffs of up to 260 eV on a coarser mesh, and by a remainder that is fitted to higher cutoffs in small cells, changes it by +0.28 eV. The numerical error is about ±0.06 eV, mostly from the basis.", "Spin–orbit coupling changes r²SCAN's gap by under 0.02 eV.", "The remaining notes are on the crystal's structure and ground state.", "Another structure of this formula, one from Alexandria in space group Cmmm, lies 44 meV per atom below the crystal."]}, "run_times": {"this_property": ["G₀W₀@r²SCAN quasiparticle energies with their ground state, 6 runs (6 atoms): from 5 s (16 k-points, 217 bands, 100 eV screening cutoff) to 73 s (16 k-points, 833 bands, 260 eV screening cutoff) on 4 vCPUs (AMD EPYC), summing to 2.6 min.", "r²SCAN single point with band energies (6 atoms, 128 k-points, bands at 14 k-points): 7 s on 4 vCPUs (AMD EPYC).", "r²SCAN+SOC single point with band energies (6 atoms, 128 k-points, with a search for the band edges over many further k-points): 7 s on 16 vCPUs (AMD EPYC).", "Together these used 13 vCPU-minutes."]}}